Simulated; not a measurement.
{"formula": "BaSrInNbO6", "space_group": "F-43m", "property": "effective masses", "method": {"name": "r²SCAN without spin–orbit coupling or phonons, as the bare bands' conductivity masses, averaged over each edge's carriers at 300 K", "program": "The DFT code and BoltzTraP2 26.3.1", "known_error": "In our tests against HSE06 with spin–orbit coupling, r²SCAN's mean masses were 8% off for the electrons of 12 semiconductors and 13% off for the holes of nine, which were mostly too light."}, "notes": ["The distance to the next band is the least at one k-point, among the states within 0.1 eV of the edge.", "The remaining notes are on the crystal's structure and ground state.", "In a wide-gap oxide of Ti, V, Nb, Ta, Mo or W, the gap in r²SCAN is typically 0 to 15% below the measured edge of absorption, by our tests."], "structure": {"cell": {"a": 8.243}, "sites": [["Ba", "4a", 0, 0, 0], ["Sr", "4b", 0.5, 0.5, 0.5], ["In", "4c", 0.25, 0.25, 0.25], ["Nb", "4d", 0.75, 0.75, 0.75], ["O", "24g", 0.5096, 0.25, 0.25]], "relaxed_in": "r²SCAN", "starting_structure": "a calculated one from the Materials Project"}, "values": {"electron_mass_mₑ": 2.7, "electron_density_of_states_mass_mₑ": 7.8, "effective_density_of_conduction_states_at_300_K_per_cm3": 5.5e+20, "conduction_bottom_at": "X", "distance_to_the_next_conduction_band_eV": 0.0, "hole_mass_mₑ": 2.1, "hole_density_of_states_mass_mₑ": 6.4, "effective_density_of_valence_states_at_300_K_per_cm3": 4.1e+20, "valence_top_at": "Γ", "distance_to_the_next_valence_band_eV": 0.0}, "ground_state": {"method": "r²SCAN", "program": "dft", "energy_above_hull_meV_per_atom": 23, "magnetic_order": "none"}, "notes_on_the_results": {"notes": ["Three bands meet at the valence top."]}, "run_times": {"this_property": ["r²SCAN single point with band energies, 2 runs (10 atoms, 4×4×4 k-mesh): 12 s (bands at 20 k-points) and 24 s (bands at 112 k-points) on 4 vCPUs (AMD EPYC).", "r²SCAN single point with band energies, 3 runs (10 atoms, 4×4×4 k-mesh): from 9 s (bands at 249 k-points) to 19 s (bands at 320 k-points) on 16 vCPUs (AMD EPYC), summing to 46 s.", "BoltzTraP2, band interpolation and Boltzmann transport (10 atoms, 8 bands, 353 irreducible k-points): 6 s on 4 vCPUs (AMD EPYC).", "Together these used 15 vCPU-minutes."]}}